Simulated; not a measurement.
{"formula": "Pt3In2Sb", "space_group": "Cmcm", "property": "Mössbauer parameters", "of": {"nucleus": "121Sb"}, "method": {"name": "r²SCAN", "program": "dft", "known_error": "In our tests its isomer shifts missed 16 measured ones by 0.5 mm/s on average, and its quadrupole couplings missed 83 measured ones of various elements, three of them Sb's, by 10% in the median."}, "notes": ["The parameters are for atoms at rest. Velocities are for the γ ray of 37.13 keV. The coupling is eQVzz, for the ground level's tabulated quadrupole moment Q of −543 mb (Stone, IAEA, INDC(NDS)-0833, 2021).", "The isomer shift is against InSb, from the density at the nucleus by a straight line that is fitted to the measured shifts of 16 sites. In our tests that line put InSb itself at +0.47 mm/s, and not at zero. How well it ranks similar crystals hasn't been tested.", "Spin–orbit coupling is left out, which can move the gradients at and beside Pt, In and Sb. In our tests it moved some heavy elements' by next to nothing, and Bi's in Bi₂Se₃ by over half."], "caution": "Some of these results are doubtful; see the notes after them.", "values": {"sites": {"Sb": {"isomer_shift_mm_per_s": 0.67, "quadrupole_coupling_mm_per_s": -1.34, "Vzz_1e21_V_per_m2": 3.06, "asymmetry": 0.01, "Vzz_axis": "along a"}}}, "structure": {"cell": {"a": 12.4, "b": 7.145, "c": 5.513}, "sites": [["Pt", "4a", 0, 0, 0], ["Pt", "8e", 0.3405, 0, 0], ["In", "8g", 0.1721, 0.1632, 0.25], ["Sb", "4c", 0, 0.6773, 0.25]], "relaxed_in": "r²SCAN", "starting_structure": "a calculated one from the Alexandria database"}, "ground_state": {"method": "r²SCAN", "program": "dft", "energy_above_hull_meV_per_atom": 0, "magnetic_order": "none"}, "notes_on_the_results": {"notes": ["At Sb, a coarser mesh of k-points changes the quadrupole coupling by 0.09 mm/s.", "By Löwdin's projections, Sb's valence shell holds 1.64 s and 3.18 p electrons, of which the p orbital along the axis of Vzz holds 1.04 electrons, and the two across it 1.07 each on average. These counts move charge from anions to cations, so they compare only between sites with like neighbours, and to about 0.03 electron. In our tests an imbalance of under 0.2 electron followed the gradient poorly. In a few test crystals an s electron was worth about −19 mm/s of shift, and a p electron +1."]}, "run_times": {"this_property": ["r²SCAN single point with electric field gradients (12 atoms, 864 k-points): 21 s on 16 vCPUs (AMD EPYC).", "r²SCAN single point with electric field gradients (12 atoms, 360 k-points): 32 s on 4 vCPUs (AMD EPYC).", "r²SCAN single point (12 atoms, 360 k-points): 57 s on 4 vCPUs (AMD EPYC).", "Together these used 12 vCPU-minutes."]}}